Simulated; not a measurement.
{"material": "A free film of monoclinic (P2₁/c) ZrO2 with (-111) faces, 8 layers of cations thick, at its crystal's own lattice, with 4 × (O replaced by 2 F) on each face of the cell", "series": ["A free film of monoclinic (P2₁/c) ZrO2 with (-111) faces, 8 layers of cations thick, at its crystal's own lattice, with both faces ended alike. What changes is the ending.", "A free film of monoclinic (P2₁/c) ZrO2 with (-111) faces, at its crystal's own lattice, with 4 × (O replaced by 2 F) on each face of the cell. What changes is the thickness.", "A free film of a compound in the phase monoclinic (P2₁/c) with (-111) faces, 8 layers of cations thick, at its crystal's own lattice, with 4 × (O replaced by 2 F) on each face of the cell. What changes is the compound.", "A free film of ZrO2 with faces that come from the fluorite cube's {111}, 8 layers of cations thick, at its crystal's own lattice, with 4 × (O replaced by 2 F) on each face of the cell. What changes is the phase and its face."], "method": "Plane-wave PAW DFT in VASP 6.6.1, with static nuclei and a 600 eV cutoff, on a neutral periodic film of Zr32O56F16 with 14 Å of vacuum and a dipole correction. It was cut from the crystal's r²SCAN+rVV10 structure (indexed on a cell of 5.130, 5.234 and 5.291 Å at 90.0°, 99.1° and 90.0°), with a face of 6.760 × 7.328 Å at 63.6°. Energies are on a 1×2 k-mesh that is shifted off Γ. Levels are on a 2×2 one with Γ, which can miss a band's edge, and so are HSE06's energies, as differences from r²SCAN+rVV10's. One-shot HSE06 is HSE06's energy and levels on r²SCAN+rVV10's orbitals, without self-consistency. There is no vibrational energy, substrate or electrode. The learned potential PET-MAD, with an electrostatic term of ours, relaxed 897 arrangements of a face on 1 cut of the crystal, with the inside held, and then 43 whole films. It also relaxed 20 starts made from the forms that like films take at another thickness or strain, in a smaller cell or in a like compound. With steps from PET-MAD, r²SCAN+rVV10 relaxed 7 structures, and this is the lowest that keeps the phase. The others ended +0.09, +0.20, +0.29, +0.39, +0.57 and +0.60 eV from it. No larger cell was searched, and no other phase unless this film or a like one fell into it. Every atom was free, with no symmetry. The other functionals' values are single points on that structure and on its crystal's. By our own marks, a film keeps its phase if at most a twentieth of its middle layers' bonds break, as few are new, and as vectors they lie within 0.42 Å of the crystal's on average. A bond that moves by over 1.2 Å counts as broken.", "known_errors": ["We have no measured energy for this sort of ending.", "The crystals' ionisation energies in HSE06, one-shot or self-consistent, against 9 from photoemission on oxides and GaN: 7% off on average (our mark is 10%), and 3 are too large in size; the changes between them are 71% off (mark 50%), and 24 of 27 go the right way. This missed our marks.", "A search with twice the effort, from another seed, found a lower form, by over 0.02 J/m², in 3 of 34 films with an ending or moved ions that keep their phase. The largest gain was 0.09 J/m², or 8% of their mean surface energy.", "The records give the forms so found, but a film with no such start may have missed as much.", "In PBEsol, Quantum ESPRESSO's energies for each area differ from VASP's by 1.1% on average, in 82 of our bare films.", "On average over the 319 of our bare ZrO2 films that had both, one-shot HSE06 differs from self-consistent HSE06 by 0.2% in the energy for each area, +0.05 eV (+0.6%) in the ionisation energy and +0.12 eV (+2.4%) in the gap."], "thickness_at_the_crystal's_density_nm": 2.53, "r²SCAN+rVV10_phase": "Of the 134 bonds that its middle has as cut, it has broken 0, and it has made 0 new. As vectors they lie 0.03 Å from the crystal's. The coordination there is 6.7. So it keeps its phase.", "energies": {"about": "The film's energy over that of its crystal and the gases, for the area of its two faces, so it's their mean. The cell takes up 16 HF and gives off 8 H2O, as free molecules at 0 K.", "surface_energy_J_per_m2": {"r²SCAN+rVV10": -1.172, "r²SCAN": -1.278, "PBEsol": -1.025, "LDA": -1.266, "one-shot HSE06": -1.039}, "the_compound's_usual_phase": "monoclinic (P2₁/c)", "the_film's_energy_over_that_phase's_crystal_and_the_gases_meV_per_cation": {"r²SCAN+rVV10": -202.9, "r²SCAN": -221.2, "PBEsol": -177.5, "LDA": -219.2, "one-shot HSE06": -179.9}, "coverage": "9.01 × (O replaced by 2 F) per nm²", "energy_of_the_change_from_the_bare_film_eV": {"for": "each (O replaced by 2 F)", "r²SCAN+rVV10": -1.755, "r²SCAN": -1.673, "PBEsol": -1.458, "LDA": -1.772, "one-shot HSE06": -1.441, "methods_agree_on_the_sign": "yes"}}, "r²SCAN+rVV10_stress": {"about": "The film's stress beyond its crystal's, as the mean of its two faces. It's positive where a face would shrink, and x is along the cell's first axis.", "surface_stress_N_per_m": {"xx": -0.49, "yy": -1.41, "xy": -0.62}}, "levels_eV": {"the_top's_vacuum_over_the_bottom's": {"r²SCAN+rVV10": 0.0, "r²SCAN": 0.0, "PBEsol": 0.0, "LDA": 0.0}, "about_the_edges": "Against the vacuum beside each face. The film's own edges are its last filled and first empty levels, wherever in the film they lie. The crystal's edges are those of the bulk, placed by the mean potential at the middle layers' cations, so they leave out surface states and confinement.", "the_film's_own_edges": {"r²SCAN+rVV10": {"top": {"ionisation_energy": 9.55, "electron_affinity": 5.36}, "bottom": {"ionisation_energy": 9.54, "electron_affinity": 5.36}, "gap": 4.18}, "one-shot HSE06": {"top": {"ionisation_energy": 10.27, "electron_affinity": 4.92}, "bottom": {"ionisation_energy": 10.27, "electron_affinity": 4.92}, "gap": 5.35}}, "the_crystal's_edges": {"r²SCAN+rVV10": {"top": {"ionisation_energy": 9.53, "electron_affinity": 5.39}, "bottom": {"ionisation_energy": 9.53, "electron_affinity": 5.39}, "gap": 4.15}, "one-shot HSE06": {"top": {"ionisation_energy": 10.26, "electron_affinity": 4.95}, "bottom": {"ionisation_energy": 10.26, "electron_affinity": 4.95}, "gap": 5.31}}, "change_in_the_crystal's_ionisation_energy_from_the_bare_film_as_the_faces'_mean": {"r²SCAN+rVV10": 2.36, "one-shot HSE06": 2.36, "methods_agree_on_the_sign": "yes"}}, "r²SCAN+rVV10_structure": {"about": "Coordinations are Hoppe's effective ones, with their weighted bond lengths. An anion's charge is Bader's, with its hydrogens'. A face's anions are those down to 1.2 Å under its outer layer of cations.", "space_group_within_0.05_A": "P-1", "its_cut_leaves_two_like_faces": true, "the_crystal": {"coordination": 6.7, "bond_A": 2.143, "bader_charge_e": 2.68, "anions": ["4 O on 3 cations at 2.10 Å, -1.31 e", "4 O on 4 cations at 2.21 Å, -1.36 e"]}, "layers_of_cations_from_the_top": {"coordination": [6.6, 6.8, 6.7, 6.7, 6.7, 6.7, 6.8, 6.6], "bond_A": [2.115, 2.142, 2.141, 2.143, 2.143, 2.141, 2.142, 2.115], "bader_charge_e": [2.74, 2.69, 2.67, 2.68, 2.68, 2.67, 2.69, 2.74]}, "spacings_between_them_A": [3.315, 3.164, 3.167, 3.163, 3.166, 3.164, 3.315], "their_changes_from_the_crystal's_percent": [4.9, 0.1, 0.2, 0.1, 0.2, 0.1, 4.9], "each_face's_anions_and_any_foreign_ones_inside": {"top": ["2 F on 1 cation at 1.89 Å, -0.65 e", "2 F on 2 cations at 2.14 Å, -0.73 e", "3 F on 3 cations at 2.28 Å, -0.78 e", "2 O on 3 cations at 2.07 Å, -1.26 e", "2 O on 4 cations at 2.21 Å, -1.33 e"], "bottom": ["2 F on 1 cation at 1.89 Å, -0.65 e", "3 F on 2 cations at 2.16 Å, -0.75 e", "2 F on 3 cations at 2.28 Å, -0.77 e", "2 O on 3 cations at 2.07 Å, -1.26 e", "2 O on 4 cations at 2.21 Å, -1.33 e"], "inside": ["2 F on 3 cations at 2.30 Å, -0.80 e"]}, "cell_A": [[6.76, 0.0, 0.0], [3.255, 6.566, 0.0], [0.0, 0.0, 41.2]], "fractional_positions": {"F": "0.5694 0.1224 0.8305; 0.7022 0.5066 0.8110; 0.2785 0.6291 0.8036; 0.3778 0.9193 0.8011; 0.8968 0.0953 0.7953; 0.5081 0.3881 0.7629; 0.1899 0.8048 0.7528; 0.7999 0.0780 0.7392; 0.9979 0.7251 0.2608; 0.6079 0.9984 0.2472; 0.2895 0.4150 0.2371; 0.9008 0.7077 0.2047; 0.4201 0.8837 0.1989; 0.5194 0.1739 0.1964; 0.0956 0.2963 0.1890; 0.2281 0.6811 0.1695", "O": "0.2293 0.2834 0.7859; 0.7856 0.7820 0.7803; 0.8738 0.4396 0.7518; 0.4331 0.9795 0.7459; 0.1652 0.5090 0.7222; 0.5353 0.6244 0.7131; 0.0829 0.1477 0.7090; 0.7757 0.7980 0.6964; 0.4999 0.1727 0.6880; 0.1812 0.8194 0.6757; 0.7398 0.3409 0.6707; 0.0972 0.4633 0.6619; 0.4814 0.8716 0.6454; 0.8381 0.9941 0.6365; 0.3972 0.5165 0.6317; 0.0792 0.1646 0.6203; 0.8020 0.5398 0.6097; 0.4860 0.1875 0.5991; 0.0449 0.7107 0.5944; 0.4019 0.8347 0.5849; 0.7870 0.2351 0.5685; 0.1429 0.3604 0.5594; 0.7023 0.8837 0.5545; 0.3855 0.5316 0.5441; 0.1076 0.9060 0.5328; 0.7905 0.5537 0.5222; 0.3500 0.0769 0.5173; 0.7049 0.2030 0.5080; 0.0930 0.6007 0.4919; 0.4479 0.7268 0.4826; 0.0073 0.2499 0.4777; 0.6903 0.8976 0.4671; 0.4124 0.2720 0.4559; 0.0956 0.9199 0.4455; 0.6549 0.4433 0.4406; 0.0109 0.5686 0.4315; 0.3960 0.9690 0.4151; 0.7529 0.0930 0.4056; 0.3119 0.6162 0.4009; 0.9958 0.2639 0.3903; 0.7186 0.6391 0.3797; 0.4005 0.2871 0.3683; 0.9597 0.8095 0.3634; 0.3164 0.9321 0.3545; 0.7006 0.3400 0.3381; 0.0579 0.4626 0.3293; 0.6166 0.9841 0.3243; 0.2979 0.6308 0.3120; 0.0220 0.0055 0.3036; 0.7148 0.6557 0.2910; 0.2623 0.1790 0.2870; 0.6324 0.2945 0.2778; 0.3646 0.8237 0.2541; 0.9239 0.3636 0.2481; 0.0122 0.0211 0.2197; 0.5683 0.5197 0.2141", "Zr": "0.5805 0.0914 0.7853; 0.5560 0.6555 0.7733; 0.0951 0.5724 0.7701; 0.0963 0.1284 0.7613; 0.8871 0.4878 0.7003; 0.4188 0.9316 0.6954; 0.8543 0.0322 0.6883; 0.3778 0.4823 0.6842; 0.2020 0.8536 0.6235; 0.7233 0.3027 0.6170; 0.1589 0.4031 0.6135; 0.6831 0.8506 0.6070; 0.5036 0.2205 0.5467; 0.0291 0.6679 0.5404; 0.4642 0.7693 0.5363; 0.9891 0.2170 0.5300; 0.8088 0.5867 0.4699; 0.3337 0.0343 0.4636; 0.7688 0.1357 0.4595; 0.2943 0.5831 0.4533; 0.1148 0.9531 0.3930; 0.6389 0.4006 0.3865; 0.0745 0.5010 0.3830; 0.5959 0.9501 0.3764; 0.4199 0.3211 0.3158; 0.9434 0.7713 0.3117; 0.3789 0.8719 0.3046; 0.9106 0.3157 0.2997; 0.7013 0.6748 0.2387; 0.7027 0.2307 0.2299; 0.2418 0.1476 0.2267; 0.2172 0.7116 0.2147"}}, "run_times": ["a crystal's r²SCAN+rVV10 relaxation in VASP, with steps from PET-MAD (12 atoms): 274 s on 16 vCPUs (AMD EPYC).", "a search of the faces with the learned potential PET-MAD, 5 runs (96 to 104 atoms): 116 to 475 s each on 16 vCPUs (AMD EPYC, Intel Xeon).", "a film's r²SCAN+rVV10 relaxation in VASP, with steps from PET-MAD, 9 runs (96 to 104 atoms): 968 to 2,119 s each on 32 vCPUs (AMD EPYC, Intel Xeon).", "relaxations with the learned potential PET-MAD, 5 runs (96 to 104 atoms): 37 to 103 s each on 8 vCPUs (AMD EPYC, Intel Xeon).", "a film's single points in VASP, in r²SCAN+rVV10, r²SCAN, PBEsol and the LDA, with Bader's charges by critic2, 2 runs (96 to 104 atoms): 1,687 to 2,139 s each on 32 vCPUs (AMD EPYC).", "a film's one-shot HSE06 single point in VASP, after one in r²SCAN+rVV10, 2 runs (96 to 104 atoms): 2,299 to 3,711 s each on 32 vCPUs (AMD EPYC).", "a crystal's single points in VASP, in r²SCAN+rVV10, r²SCAN, PBEsol and the LDA, with Bader's charges by critic2 (12 atoms): 253 s on 8 vCPUs (AMD EPYC).", "a crystal's one-shot HSE06 single point in VASP, after one in r²SCAN+rVV10, 2 runs (12 atoms): 197 to 276 s each on 8 vCPUs (AMD EPYC).", "a crystal's single points in VASP, in r²SCAN+rVV10, r²SCAN, PBEsol and the LDA, with Bader's charges by critic2 (12 atoms): 179 s on 16 vCPUs (AMD EPYC).", "a molecule's r²SCAN+rVV10 relaxation in VASP, and its single points in the other functionals, 2 runs (2 to 3 atoms): 457 to 496 s each on 16 vCPUs (AMD EPYC)."]}